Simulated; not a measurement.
{"formula": "Bi3O4Cl", "space_group": "C2/c", "property": "the gap and the moments in a hybrid functional", "method": {"name": "a hybrid functional, starting from the crystal as relaxed in r²SCAN", "program": "dft", "settings": {"hybrid": "PBE0"}, "run_in": "PBE0", "as_run": ["The DFT code calculated the crystal as relaxed in r²SCAN, with no atom moved, in PBE0, which has 25% exact exchange at every range, with the rest of exchange and correlation from PBE."], "in_general": "Bands and any moments are made self-consistent in the hybrid from the ground state's magnetic order, with atoms held and without spin–orbit coupling. The less a crystal screens, the more exact exchange it needs. In our tests against 125 nonmagnetic solids' measured gaps, HSE06 was mostly nearer where PBE0 gave under 5 eV, which averaged 0.5 too wide. PBE0 was nearer above. Beyond 6.5 eV both fell short. The DFT code gives the levels and the moments, and our own scripts find the band edges among them.", "caveats": ["Spin–orbit coupling, which is left out, may narrow this gap. In our tests on 266 insulators with bismuth, pooled over methods from PBE and r²SCAN to hybrids and G₀W₀, it took 0.45 eV off the gap in the median, and up to 1.7."]}, "notes": ["The DFT code calculated the crystal as relaxed in r²SCAN, with no atom moved, in PBE0, which has 25% exact exchange at every range, with the rest of exchange and correlation from PBE."], "structure": {"cell": {"a": 19.452, "b": 5.692, "c": 5.73, "beta": 105.69}, "sites": [["Bi", "4e", 0, 0.704, 0.25], ["Bi", "8f", 0.1455, 0.2051, 0.4365], ["O", "8f", 0.0648, 0.4312, 0.4829], ["O", "8f", 0.0927, 0.039, 0.1082], ["Cl", "4c", 0.25, 0.25, 0]], "relaxed_in": "r²SCAN", "starting_structure": "a measured one from the Crystallography Open Database"}, "values": {"band_gap_by_PBE0_in_eV": 4.3}, "notes_on_the_results": {"notes": ["Band gap (PBE0): 4.30 eV, direct, at the zone-boundary point k = (1, 0, 0). The valence bands are as high at the zone-boundary point k = (0.5, 0.5, 0), to within 0.01 eV. Spin–orbit coupling, which is left out, may narrow this gap. In our tests on 266 insulators with bismuth, pooled over methods from PBE and r²SCAN to hybrids and G₀W₀, it took 0.45 eV off the gap in the median, and up to 1.7. r²SCAN's own gap is 3.00 eV, and its least direct gap is 3.08 eV. Here k is in the reciprocal axes of the conventional cell."]}, "run_times": {"this_calculation": ["PBE0 single point with band energies (16 atoms, 20 k-points, bands at 5 k-points): 28 s on 16 vCPUs (AMD EPYC)."]}}